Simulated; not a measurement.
{"formula": "C24H10Br2F8N4", "space_group": "P-1", "property": "Bader charges", "method": {"name": "r²SCAN+rVV10, with Bader's analysis of the density", "program": "our DFT code", "known_error": "In our tests on over 100 crystals, our DFT code's and VASP's mean charges of an element differed by 0.01 e in the median, and by about 0.3 e at most, in perchlorates, where our DFT code's match a calculation with all the electrons."}, "notes": ["Sites are numbered by element in the order of the structure's list, and are given only where an element's atoms differ by 0.05 e or more.", "A Bader charge is not an oxidation state: in a salt it's usually smaller, and in an alloy it also counts how the atoms share the space.", "Our own script averages the atoms' charges, and gives any maximum of the density on a bond between two like atoms of a non-metal or metalloid to those atoms.", "The remaining notes are on the crystal's structure and ground state.", "In a crystal of molecules, the gap in r²SCAN+rVV10 was typically 35 to 45% narrower than by G₀W₀ in our tests."], "values": {"mean_charges_e": {"C": 0.33, "H": 0.07, "N": -0.88, "Br": 0.11, "F": -0.68}, "charges_of_unlike_sites_e": {"C1": -0.03, "C2": -0.01, "C3": 0.62, "C4": -0.04, "C5": 0.63, "C6": -0.01, "C7": 0.62, "C8": 0.56, "C9": 0.52, "C10": -0.03, "C11": 0.61, "C12": 0.55, "N1": -0.47, "N2": -1.29}, "mean_basin_volumes_Å3": {"C": 9.4, "H": 6.3, "N": 14.5, "Br": 32.5, "F": 14.5}}, "structure": {"cell": {"a": 5.991, "b": 8.033, "c": 11.905, "alpha": 71.67, "beta": 84.94, "gamma": 80.83}, "sites": [["C", "2i", 0.0146, 0.0764, 0.4577], ["C", "2i", 0.0112, 0.9974, 0.8278], ["C", "2i", 0.0381, 0.1402, 0.0725], ["C", "2i", 0.1126, 0.6266, 0.6782], ["C", "2i", 0.1212, 0.7139, 0.9736], ["C", "2i", 0.1612, 0.7742, 0.5839], ["C", "2i", 0.2277, 0.9854, 0.7761], ["C", "2i", 0.2835, 0.4868, 0.7191], ["C", "2i", 0.3416, 0.7002, 0.9221], ["C", "2i", 0.3825, 0.7692, 0.5346], ["C", "2i", 0.3881, 0.8411, 0.8219], ["C", "2i", 0.4599, 0.3775, 0.4194], ["H", "2i", 0.0554, 0.378, 0.2798], ["H", "2i", 0.1803, 0.0939, 0.4145], ["H", "2i", 0.2508, 0.3724, 0.7931], ["H", "2i", 0.2885, 0.3852, 0.4578], ["H", "2i", 0.4313, 0.8765, 0.4602], ["N", "2i", 0.4781, 0.4341, 0.0432], ["N", "2i", 0.4939, 0.4835, 0.672], ["Br", "2i", 0.2052, 0.8039, 0.2363], ["F", "2i", 0.0587, 0.5892, 0.0689], ["F", "2i", 0.2422, 0.1324, 0.0178], ["F", "2i", 0.2829, 0.1132, 0.6798], ["F", "2i", 0.4085, 0.1652, 0.2328]], "relaxed_in": "r²SCAN+rVV10", "starting_structure": "a measured one from the Crystallography Open Database"}, "ground_state": {"method": "r²SCAN+rVV10", "program": "our DFT code", "energy_above_hull_meV_per_atom": 380, "magnetic_order": "none"}, "notes_on_the_results": {"notes": ["The remaining notes are on the crystal's structure and ground state.", "Its volume ends 6% smaller than in the measured structure from which it began. The calculation leaves out thermal and zero-point expansion."]}, "run_times": {"this_property": ["Our DFT code, r²SCAN+rVV10 single point with Bader charges (48 atoms, 84 k-points): 34 s on 16 vCPUs (AMD EPYC)."]}}